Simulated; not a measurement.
{"material": "amorphous Si₆₁Sr₃₉ oxide", "family": "silicate glasses and oxynitrides", "design": {"base": "Si", "second": "Sr", "second_percent": 39, "third": null, "third_percent": 0, "fourth": null, "fourth_percent": 0, "nitrogen": 0}, "nominal_atomic_percent": {"O": 61.69, "Si": 23.37, "Sr": 14.94}, "method": "One cell of this glass, which learned potentials quenched from the melt and DFT then relaxed. One cell's values scatter about the glass's. Springs kept the hot anions from pairing. So fast a quench leaves more disorder than a real glass has, and the composition may really crystallise or unmix. VASP then calculated the cells in r²SCAN+rVV10 at one k-point, without spin. A learned potential proposes how the ions follow a strain or a field, and directions in which it slides are pinned. That can leave one cell's modulus a fifth too high. The moduli are Voigt's averages, an upper bound. Neighbours are counted within 1.32 times the cation's usual distance to its three nearest anions, and their means are over the cations. The mean bond length averages each kind of bond's median. The formation energy is from the elements' crystals and molecules, with no correction. The electrons' responses are plain r²SCAN's. The spectrum is of independent electrons on a finer mesh, with the empty bands raised by HSE06's shift. Tauc's line is fitted where α is 30,000 to 200,000 per cm, and no gap is given where it ends well below the cells' lowest transitions. The index is at 633 nm, from ε∞ in a finite field, with that spectrum's dispersion.", "check_against_measurements": {"summary": "Against measurements on dense films and bulk glasses of oxides and oxynitrides, this method's mean error, and its root-mean-square error in a change, were: density 1% low and 5% (45 cases); Young's modulus 18% low and 21% (29 cases); index 1% high and 3% (34 cases); dielectric constant κ 3% low and 37% (76 cases); Tauc gap 13% low and 23% (31 cases, and 1 with no value). Over amorphous materials of all sorts, they were 1% high and 2% for 50 bond lengths, and 1% high and 13% for 53 coordination numbers. No formation energy or thermal conductivity was compared.", "properties": {"density": {"bar": "met", "least_change_taken_as_resolved": "12%"}, "Young's modulus": {"bar": "missed, with an error in a change of 21% (23% among films), against a bar of 11% and 64% for predicting no change", "least_change_taken_as_resolved": "26%"}, "refractive index": {"bar": "missed, with an error in a change of 4.1% among films, against a bar of 3.5% and 19% for predicting no change", "least_change_taken_as_resolved": "7%"}, "dielectric constant κ": {"bar": "missed, with an error in a change of 37% (45% among films), against a bar of 15% and 90% for predicting no change", "least_change_taken_as_resolved": "57%"}, "Tauc gap": {"bar": "missed, with an error in a change of 23%, against a bar of 9% and 39% for predicting no change", "least_change_taken_as_resolved": "26%"}, "mean bond length": {"bar": "missed, with an error in a change of 2.7% among films, against a bar of 2% and 22% for predicting no change", "least_change_taken_as_resolved": "4%"}, "mean coordination number": {"bar": "missed, with an error in a change of 13% (15% among films), against a bar of 10% and 69% for predicting no change", "least_change_taken_as_resolved": "17%"}}}, "atoms_in_the_cell": {"O": 63, "Si": 24, "Sr": 15}, "density_g_per_cm3": 3.361, "youngs_modulus_gpa": 58.98, "mean_coordination": 5.205, "mean_bond_length_angstrom": 2.144, "formation_energy_ev_per_atom": -3.149, "static_dielectric_constant": 8.267, "refractive_index": 1.614, "tauc_gap_ev": 6.137, "bulk_modulus_gpa": 49.768, "shear_modulus_gpa": 22.642, "electronic_dielectric_constant": 2.565, "hse06_gap_between_levels_at_gamma_ev": 5.359, "failures": [], "structure_from_the_learned_potential": {"cubic_cell_side_angstrom": 11.45, "positions_angstrom": {"O": [[3.422, 6.048, 8.283], [8.1, 5.061, 4.192], [5.469, 8.555, 4.881], [1.5, 9.487, 3.189], [5.127, 0.774, 8.259], [5.079, 1.626, 10.735], [1.264, 2.525, 4.159], [10.523, 10.142, 3.659], [9.179, 10.78, 5.888], [5.603, 5.631, 3.783], [10.028, 0.909, 7.737], [9.513, 1.987, 5.459], [8.763, 4.24, 1.015], [11.418, 7.551, 3.552], [0.422, 9.126, 5.77], [6.348, 3.591, 0.241], [8.079, 8.085, 10.163], [7.49, 6.664, 8.057], [6.563, 3.05, 3.536], [9.345, 10.079, 0.12], [1.432, 10.491, 0.108], [9.542, 0.751, 10.19], [7.466, 0.458, 0.354], [4.061, 5.201, 1.747], [5.028, 0.738, 5.758], [6.341, 4.395, 5.984], [11.1, 6.171, 0.481], [6.169, 10.137, 6.941], [1.402, 1.666, 0.229], [6.841, 9.372, 0.504], [7.972, 11.122, 3.516], [1.925, 4.761, 3.726], [2.379, 0.74, 6.662], [10.639, 9.972, 8.768], [0.759, 6.101, 7.506], [10.429, 4.102, 7.89], [1.998, 7.312, 0.72], [3.124, 0.3, 4.055], [1.692, 4.623, 0.833], [3.019, 0.222, 9.84], [4.881, 7.884, 7.259], [0.029, 4.46, 5.543], [5.415, 10.643, 10.361], [6.683, 5.906, 1.391], [0.591, 0.592, 9.367], [2.084, 3.869, 8.044], [3.633, 10.017, 6.168], [3.217, 8.543, 9.224], [5.475, 7.2, 9.745], [9.716, 6.262, 6.474], [7.54, 5.532, 10.4], [3.9, 3.101, 4.744], [3.13, 2.859, 2.195], [3.824, 3.764, 11.041], [8.504, 8.676, 4.597], [9.937, 1.085, 1.305], [10.845, 3.938, 2.914], [5.172, 10.956, 1.535], [5.73, 3.616, 9.06], [7.454, 1.044, 6.969], [1.461, 5.741, 9.993], [4.775, 7.604, 2.136], [8.84, 7.948, 1.383]], "Si": [[9.099, 0.265, 0.236], [8.997, 10.196, 4.332], [1.589, 0.42, 10.718], [7.107, 6.889, 9.571], [6.214, 10.872, 0.343], [9.025, 0.857, 6.43], [6.018, 0.294, 6.981], [2.725, 3.282, 3.759], [1.904, 5.394, 8.473], [0.454, 4.009, 4.071], [10.5, 0.067, 9.066], [3.188, 4.051, 1.03], [4.213, 7.431, 8.674], [5.32, 6.102, 2.243], [5.291, 3.232, 10.526], [0.267, 9.033, 4.169], [5.02, 9.144, 6.256], [8.317, 8.777, 0.159], [1.188, 6.054, 0.111], [3.41, 0.152, 5.604], [10.883, 5.282, 6.896], [4.604, 0.465, 9.75], [6.641, 4.401, 4.375], [7.413, 4.801, 0.42]], "Sr": [[5.172, 1.271, 3.206], [1.232, 0.374, 2.499], [9.6, 6.109, 2.689], [3.656, 8.969, 0.137], [2.499, 7.17, 3.193], [0.528, 2.337, 6.987], [10.949, 3.365, 0.348], [7.214, 6.863, 5.702], [11.339, 8.699, 1.131], [7.964, 4.207, 7.878], [1.677, 9.944, 7.804], [9.789, 8.549, 7.045], [4.312, 3.491, 7.084], [8.827, 2.401, 3.157], [6.594, 9.094, 2.931]]}}, "structure_relaxed_by_dft": {"cubic_cell_side_angstrom": 11.397, "positions_angstrom": {"O": [[3.427, 6.043, 8.226], [8.006, 5.023, 4.162], [5.296, 8.442, 4.801], [1.489, 9.466, 3.215], [5.108, 0.713, 8.184], [5.122, 1.562, 10.672], [1.266, 2.529, 4.137], [10.444, 10.078, 3.655], [9.124, 10.735, 5.874], [5.507, 5.569, 3.725], [9.964, 0.933, 7.724], [9.526, 1.991, 5.421], [8.718, 4.17, 1.042], [11.388, 7.5, 3.604], [0.396, 9.127, 5.801], [6.292, 3.572, 0.247], [8.1, 8.016, 10.119], [7.496, 6.61, 8.005], [6.506, 2.997, 3.515], [9.333, 10.02, 0.124], [1.402, 10.455, 0.124], [9.504, 0.783, 10.183], [7.444, 0.435, 0.396], [4.071, 5.142, 1.609], [4.991, 0.769, 5.687], [6.256, 4.368, 5.957], [11.031, 6.136, 0.491], [6.182, 10.096, 6.764], [1.422, 1.692, 0.238], [6.834, 9.296, 0.504], [7.893, 11.076, 3.505], [1.936, 4.76, 3.665], [2.373, 0.792, 6.654], [10.573, 9.94, 8.765], [0.768, 6.133, 7.456], [10.373, 4.14, 7.849], [1.984, 7.27, 0.827], [3.069, 0.331, 4.019], [1.674, 4.572, 0.777], [3.02, 0.204, 9.81], [4.899, 7.894, 7.253], [0.063, 4.467, 5.513], [5.432, 10.536, 10.271], [6.68, 5.893, 1.374], [0.599, 0.613, 9.329], [2.046, 3.88, 8.051], [3.6, 10.005, 6.146], [3.232, 8.519, 9.227], [5.493, 7.131, 9.709], [9.682, 6.273, 6.358], [7.552, 5.464, 10.343], [3.898, 3.112, 4.718], [3.129, 2.831, 2.161], [3.776, 3.657, 10.908], [8.404, 8.634, 4.594], [9.939, 1.041, 1.357], [10.798, 3.926, 2.884], [5.11, 10.847, 1.487], [5.734, 3.555, 8.989], [7.42, 1.086, 6.902], [1.477, 5.846, 9.952], [4.738, 7.559, 2.084], [8.825, 7.907, 1.419]], "Si": [[9.08, 0.251, 0.277], [8.918, 10.147, 4.322], [1.594, 0.435, 10.681], [7.119, 6.826, 9.525], [6.194, 10.787, 0.325], [8.998, 0.873, 6.393], [5.999, 0.304, 6.884], [2.731, 3.272, 3.718], [1.897, 5.421, 8.444], [0.467, 4.015, 4.036], [10.45, 0.094, 9.048], [3.164, 3.983, 0.957], [4.229, 7.411, 8.661], [5.277, 6.053, 2.176], [5.278, 3.174, 10.454], [0.258, 8.997, 4.199], [4.97, 9.104, 6.188], [8.313, 8.712, 0.172], [1.184, 6.044, 0.143], [3.371, 0.191, 5.569], [10.841, 5.307, 6.839], [4.61, 0.415, 9.686], [6.545, 4.355, 4.347], [7.387, 4.757, 0.424]], "Sr": [[5.129, 1.231, 3.126], [1.128, 0.398, 2.505], [9.564, 6.077, 2.733], [3.588, 8.961, 0.203], [2.583, 7.212, 3.336], [0.518, 2.353, 6.961], [10.896, 3.364, 0.336], [7.138, 6.811, 5.674], [11.301, 8.651, 1.189], [7.917, 4.135, 7.803], [1.669, 9.9, 7.816], [9.689, 8.509, 7.072], [4.251, 3.444, 7.066], [8.774, 2.413, 3.133], [6.543, 9.011, 2.914]]}}, "run_times": ["melt and quench on the learned potential PET-MAD-S 1.6, 6 runs (99 to 102 atoms): 4,950 to 6,303 s each on 4 vCPUs (AMD EPYC).", "r²SCAN+rVV10 relaxation in VASP, 6 runs (99 to 102 atoms): 236 to 818 s each on 16 vCPUs (AMD EPYC, Intel Xeon).", "r²SCAN response to a field in VASP, 4 runs (99 to 102 atoms): 715 to 2,137 s each on 16 vCPUs (AMD EPYC, Intel Xeon).", "r²SCAN response to a field in VASP (again, by damped steps, as the Born charges had missed their sum rule) (99 atoms): 1,037 s on 16 vCPUs (AMD EPYC).", "r²SCAN+rVV10 force constants in VASP, 4 runs (99 to 102 atoms): 512 to 651 s each on 16 vCPUs (AMD EPYC, Intel Xeon).", "r²SCAN+rVV10 elastic constants in VASP, 6 runs (99 to 102 atoms): 709 to 1,229 s each on 16 vCPUs (AMD EPYC, Intel Xeon).", "HSE06 levels in VASP, 4 runs (99 to 102 atoms): 155 to 269 s each on 16 vCPUs (AMD EPYC, Intel Xeon).", "r²SCAN optical spectrum in VASP, 4 runs (99 to 102 atoms): 452 to 898 s each on 16 vCPUs (AMD EPYC, Intel Xeon)."]}